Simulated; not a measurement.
{"formula": "NaH2PO4·2H2O", "space_group": "P2_12_12_1", "property": "phonon spectrum", "method": {"name": "harmonic phonons by finite displacements in r²SCAN", "program": "The DFT code for the forces and phonopy 4.13 for the interpolation, with our own scripts for the force constants and sums", "known_error": "In our tests of r²SCAN on insulators without moments, the highest optical frequency at Γ, without any longitudinal shift, was typically 1.3% from the measured one (91 crystals) and the entropy at 298 K 1.2% (62), with nine in ten within about 6 and 4%, but one soft polar mode was 30% too low."}, "notes": ["The force constants are from frozen waves at 8 distinct wavevectors, on a superlattice that is at least 13 Å across.", "The LO–TO splitting is from Born charges and ε∞ found by perturbation theory with r²SCAN.", "The optical frequencies at Γ are without the shift of the longitudinal modes.", "The sums over the modes are given whether or not the crystal survives to each temperature, and leave out anharmonicity and thermal expansion.", "An instability between the calculated wavevectors could be missed, as could a weak one to a uniform strain.", "The Debye temperature is that of a Debye spectrum with the same mean frequency, and can lie far from the usual one, which rests on the sound waves.", "The dispersion's lines are in the reciprocal axes of the conventional cell, and run from Γ up to the wave that doubles the primitive cell. A point with * is interpolated, which is least sure for the lowest branches, and can make a real mode imaginary. At ζ = 0 the longitudinal modes have their shift for that direction. Only the lowest and the highest modes are listed, and … stands for the rest.", "Wavevectors q are in the reciprocal axes of the conventional cell.", "The remaining notes are on the crystal's structure and ground state.", "The gap in r²SCAN is typically 20 to 30% too narrow, by our tests."], "values": {"has_imaginary_modes": false, "highest_frequency_cm-1": 3722, "optical_frequencies_at_gamma_cm-1": [62, 76, 87, 89, 91, 93, 94, 95, 96, 96, 103, 104, 112, 119, 121, 123, 124, 128, 132, 133, 135, 147, 149, 156, 156, 163, 164, 171, 172, 174, 176, 180, 183, 195, 197, 200, 200, 207, 209, 211, 217, 222, 223, 232, 233, 234, 236, 249, 250, 251, 256, 258, 264, 272, 276, 281, 282, 373, 373, 384, 388, 396, 412, 443, 454, 459, 466, 479, 480, 490, 497, 499, 503, 515, 520, 524, 533, 533, 539, 541, 543, 550, 561, 565, 575, 631, 640, 691, 691, 692, 696, 711, 718, 760, 764, 764, 764, 827, 836, 841, 842, 875, 887, 894, 901, 924, 925, 928, 932, 958, 959, 964, 965, 976, 978, 995, 996, 1018, 1036, 1055, 1082, 1152, 1154, 1157, 1205, 1264, 1265, 1281, 1289, 1314, 1320, 1350, 1358, 1646, 1651, 1667, 1675, 1689, 1689, 1691, 1695, 2629, 2632, 2639, 2641, 2643, 2757, 2778, 2790, 3404, 3405, 3412, 3419, 3498, 3499, 3501, 3515, 3534, 3540, 3541, 3552, 3712, 3712, 3716, 3720], "highest_longitudinal_frequency_at_gamma_cm-1": 3722, "frequencies_at_zone_boundary_cm-1": {"q = (0, 0, 1/2)": [42, 42, 46, 46, 76, 76, 88, 88, 90, 90, 97, 97, 104, 104, 111, 111, 114, 114, 117, 117, 132, 132, 141, 141, 145, 145, 152, 152, 165, 165, 169, 169, 177, 177, 193, 193, 197, 197, 199, 199, 213, 213, 214, 214, 228, 228, 233, 233, 238, 238, 246, 246, 251, 251, 266, 266, 274, 274, 282, 282, 373, 373, 388, 388, 408, 408, 450, 450, 469, 469, 474, 474, 492, 492, 509, 509, 513, 513, 526, 526, 533, 533, 544, 544, 562, 562, 570, 570, 641, 641, 692, 692, 706, 706, 710, 710, 763, 763, 768, 768, 832, 832, 842, 842, 882, 882, 899, 899, 925, 925, 931, 931, 959, 959, 966, 966, 977, 977, 996, 996, 1024, 1024, 1072, 1072, 1155, 1155, 1202, 1202, 1264, 1264, 1294, 1294, 1317, 1317, 1355, 1355, 1649, 1649, 1670, 1670, 1690, 1690, 1693, 1693, 2630, 2630, 2641, 2641, 2751, 2751, 2790, 2790, 3408, 3408, 3421, 3421, 3499, 3499, 3508, 3508, 3537, 3537, 3558, 3558, 3712, 3712, 3720, 3720], "q = (1/2, 0, 0)": [48, 48, 68, 68, 78, 78, 81, 81, 94, 94, 94, 94, 100, 100, 108, 108, 114, 114, 118, 118, 126, 126, 129, 129, 141, 141, 153, 153, 162, 162, 173, 173, 179, 179, 183, 183, 200, 200, 205, 205, 207, 207, 214, 214, 227, 227, 234, 234, 240, 240, 244, 244, 259, 259, 261, 261, 278, 278, 283, 283, 380, 380, 385, 385, 412, 412, 426, 426, 462, 462, 476, 476, 500, 500, 511, 511, 524, 524, 530, 530, 537, 537, 538, 538, 554, 554, 565, 565, 640, 640, 694, 694, 697, 697, 718, 718, 761, 761, 764, 764, 839, 839, 842, 842, 885, 885, 895, 895, 923, 923, 929, 929, 961, 961, 975, 975, 988, 988, 992, 992, 1041, 1041, 1077, 1077, 1152, 1152, 1174, 1174, 1264, 1264, 1282, 1282, 1337, 1337, 1345, 1345, 1651, 1651, 1671, 1671, 1689, 1689, 1694, 1694, 2636, 2636, 2640, 2640, 2705, 2705, 2776, 2776, 3406, 3406, 3420, 3420, 3499, 3499, 3507, 3507, 3536, 3536, 3544, 3544, 3714, 3714, 3716, 3716], "q = (0, 1/2, 0)": [51, 51, 61, 61, 78, 78, 85, 85, 91, 91, 100, 100, 108, 108, 110, 110, 117, 117, 119, 119, 127, 127, 133, 133, 145, 145, 155, 155, 157, 157, 174, 174, 181, 181, 188, 188, 191, 191, 198, 198, 212, 212, 216, 216, 223, 223, 237, 237, 238, 238, 244, 244, 248, 248, 272, 272, 275, 275, 287, 287, 371, 371, 386, 386, 405, 405, 451, 451, 482, 482, 487, 487, 496, 496, 506, 506, 515, 515, 526, 526, 534, 534, 542, 542, 549, 549, 568, 568, 669, 669, 677, 677, 695, 695, 707, 707, 758, 758, 770, 770, 834, 834, 841, 841, 881, 881, 897, 897, 925, 925, 929, 929, 957, 957, 964, 964, 978, 978, 1002, 1002, 1032, 1032, 1089, 1089, 1152, 1152, 1182, 1182, 1273, 1273, 1275, 1275, 1315, 1315, 1355, 1355, 1655, 1655, 1663, 1663, 1691, 1691, 1695, 1695, 2630, 2630, 2637, 2637, 2741, 2741, 2789, 2789, 3405, 3405, 3416, 3416, 3499, 3499, 3518, 3518, 3537, 3537, 3545, 3545, 3715, 3715, 3718, 3718], "q = (0, 1/2, 1/2)": [54, 54, 62, 62, 78, 78, 82, 82, 98, 98, 101, 101, 104, 104, 112, 112, 115, 115, 119, 119, 130, 130, 135, 135, 146, 146, 152, 152, 166, 166, 173, 173, 174, 174, 178, 178, 192, 192, 194, 194, 215, 215, 217, 217, 229, 229, 234, 234, 244, 244, 244, 244, 248, 248, 270, 270, 272, 272, 287, 287, 371, 371, 386, 386, 406, 406, 451, 451, 480, 480, 491, 491, 499, 499, 507, 507, 510, 510, 518, 518, 538, 538, 540, 540, 553, 553, 571, 571, 668, 668, 676, 676, 700, 700, 702, 702, 759, 759, 771, 771, 835, 835, 840, 840, 881, 881, 897, 897, 926, 926, 928, 928, 957, 957, 965, 965, 977, 977, 1001, 1001, 1034, 1034, 1079, 1079, 1166, 1166, 1176, 1176, 1272, 1272, 1276, 1276, 1315, 1315, 1355, 1355, 1657, 1657, 1661, 1661, 1692, 1692, 1694, 1694, 2630, 2630, 2636, 2636, 2738, 2738, 2794, 2794, 3407, 3407, 3416, 3416, 3505, 3505, 3508, 3508, 3537, 3537, 3548, 3548, 3715, 3715, 3717, 3717], "q = (1/2, 0, 1/2)": [54, 54, 55, 55, 76, 76, 82, 82, 86, 86, 97, 97, 102, 102, 110, 110, 117, 117, 118, 118, 132, 132, 133, 133, 142, 142, 155, 155, 163, 163, 164, 164, 178, 178, 179, 179, 193, 193, 201, 201, 214, 214, 217, 217, 225, 225, 237, 237, 239, 239, 249, 249, 254, 254, 264, 264, 280, 280, 280, 280, 380, 380, 384, 384, 415, 415, 426, 426, 464, 464, 479, 479, 500, 500, 505, 505, 522, 522, 528, 528, 538, 538, 539, 539, 558, 558, 561, 561, 640, 640, 694, 694, 707, 707, 710, 710, 763, 763, 764, 764, 840, 840, 841, 841, 886, 886, 894, 894, 925, 925, 927, 927, 968, 968, 970, 970, 986, 986, 991, 991, 1043, 1043, 1069, 1069, 1154, 1154, 1176, 1176, 1264, 1264, 1282, 1282, 1338, 1338, 1344, 1344, 1652, 1652, 1669, 1669, 1690, 1690, 1693, 1693, 2639, 2639, 2640, 2640, 2706, 2706, 2775, 2775, 3412, 3412, 3414, 3414, 3501, 3501, 3505, 3505, 3541, 3541, 3542, 3542, 3715, 3715, 3716, 3716], "q = (1/2, 1/2, 0)": [64, 64, 68, 68, 76, 76, 85, 85, 89, 89, 95, 95, 96, 96, 103, 103, 115, 115, 118, 118, 129, 129, 130, 130, 144, 144, 154, 154, 168, 168, 169, 169, 180, 180, 186, 186, 198, 198, 203, 203, 211, 211, 219, 219, 228, 228, 232, 232, 235, 235, 241, 241, 256, 256, 267, 267, 278, 278, 279, 279, 382, 382, 383, 383, 418, 418, 423, 423, 487, 487, 488, 488, 498, 498, 503, 503, 526, 526, 530, 530, 535, 535, 538, 538, 548, 548, 551, 551, 673, 673, 676, 676, 699, 699, 707, 707, 761, 761, 763, 763, 839, 839, 843, 843, 888, 888, 891, 891, 925, 925, 929, 929, 961, 961, 964, 964, 987, 987, 997, 997, 1050, 1050, 1074, 1074, 1161, 1161, 1166, 1166, 1272, 1272, 1273, 1273, 1338, 1338, 1339, 1339, 1656, 1656, 1662, 1662, 1690, 1690, 1694, 1694, 2634, 2634, 2636, 2636, 2750, 2750, 2751, 2751, 3406, 3406, 3416, 3416, 3501, 3501, 3510, 3510, 3536, 3536, 3543, 3543, 3715, 3715, 3717, 3717], "q = (1/2, 1/2, 1/2)": [66, 66, 66, 66, 75, 75, 75, 75, 91, 91, 91, 91, 98, 98, 98, 98, 121, 121, 121, 121, 130, 130, 130, 130, 148, 148, 148, 148, 169, 169, 169, 169, 185, 185, 185, 185, 202, 202, 202, 202, 213, 213, 213, 213, 229, 229, 229, 229, 240, 240, 240, 240, 260, 260, 260, 260, 279, 279, 279, 279, 382, 382, 382, 382, 420, 420, 420, 420, 488, 488, 488, 488, 501, 501, 501, 501, 527, 527, 527, 527, 538, 538, 538, 538, 549, 549, 549, 549, 675, 675, 675, 675, 702, 702, 702, 702, 763, 763, 763, 763, 841, 841, 841, 841, 890, 890, 890, 890, 927, 927, 927, 927, 962, 962, 962, 962, 992, 992, 992, 992, 1061, 1061, 1061, 1061, 1165, 1165, 1165, 1165, 1273, 1273, 1273, 1273, 1338, 1338, 1338, 1338, 1659, 1659, 1659, 1659, 1692, 1692, 1692, 1692, 2635, 2635, 2635, 2635, 2751, 2751, 2751, 2751, 3411, 3411, 3411, 3411, 3505, 3505, 3505, 3505, 3541, 3541, 3541, 3541, 3716, 3716, 3716, 3716]}, "dispersion_cm-1": {"(ζ, 0, 0)": {"ζ = 0": [0, 0, 0, 62, 76, 87, 89, 91, 93, 94, 95, 96, 96, 103, 104, 112, 119, "…", 3552, 3712, 3712, 3716, 3722], "ζ = 1/4*": [29, 40, 48, 60, 73, 81, 85, 87, 92, 93, 94, 99, 100, 105, 108, "…", 3549, 3712, 3713, 3716, 3720], "ζ = 1/2": [48, 48, 68, 68, 78, 78, 81, 81, 93, 93, 94, 94, 101, 101, 108, 108, 114, 114, 118, 118, 126, 126, 129, 129, 141, 141, 153, 153, 162, 162, "…", 3507, 3507, 3536, 3536, 3544, 3544, 3714, 3714, 3716, 3716]}, "(0, ζ, 0)": {"ζ = 0": [0, 0, 0, 62, 76, 87, 89, 91, 94, 94, 95, 96, 96, 104, 104, 112, 119, "…", 3554, 3712, 3716, 3718, 3720], "ζ = 1/4*": [26, 33, 52, 64, 78, 83, 83, 87, 90, 94, 94, 97, 100, 103, 108, 109, "…", 3550, 3713, 3716, 3718, 3719], "ζ = 1/2": [51, 51, 61, 61, 78, 78, 85, 85, 91, 91, 100, 100, 108, 108, 110, 110, 117, 117, 119, 119, 127, 127, 133, 133, 145, 145, 155, 155, 157, 157, "…", 3518, 3518, 3537, 3537, 3545, 3545, 3715, 3715, 3718, 3718]}, "(0, 0, ζ)": {"ζ = 0": [0, 0, 0, 62, 76, 87, 89, 91, 93, 94, 95, 96, 96, 103, 104, 112, 120, "…", 3562, 3712, 3712, 3719, 3720], "ζ = 1/4*": [22, 24, 39, 57, 69, 84, 88, 89, 91, 92, 93, 99, 105, 106, 107, "…", 3561, 3712, 3712, 3719, 3720], "ζ = 1/2": [42, 42, 46, 46, 76, 76, 88, 88, 90, 90, 97, 97, 104, 104, 111, 111, 114, 114, 117, 117, 132, 132, 141, 141, 145, 145, 152, 152, 165, 165, "…", 3508, 3508, 3537, 3537, 3558, 3558, 3712, 3712, 3720, 3720]}}, "density_of_states": {"bin_width_cm-1": 200, "percent_of_modes": [23, 15, 14, 7, 12, 5, 5, 0, 5, 0, 0, 0, 0, 5, 0, 0, 0, 7, 2]}, "mean_frequency_cm-1": 962, "mean_frequency_by_element_cm-1": {"Na": 184, "H": 1658, "P": 627, "O": 451}, "debye_temperature_of_the_mean_frequency_K": 1846, "widest_gap_cm-1": 932, "branch_groups": [{"branches": 60, "range_cm-1": [0, 297], "kinetic_energy_percent": {"O": 68, "Na": 20}}, {"branches": 28, "range_cm-1": [371, 576], "kinetic_energy_percent": {"O": 60, "H": 30}}, {"branches": 8, "range_cm-1": [631, 721], "kinetic_energy_percent": {"H": 94}}, {"branches": 4, "range_cm-1": [757, 772], "kinetic_energy_percent": {"H": 94}}, {"branches": 4, "range_cm-1": [827, 843], "kinetic_energy_percent": {"H": 87, "O": 12}}, {"branches": 4, "range_cm-1": [875, 902], "kinetic_energy_percent": {"O": 79, "P": 11, "H": 10}}, {"branches": 4, "range_cm-1": [923, 933], "kinetic_energy_percent": {"H": 88}}, {"branches": 8, "range_cm-1": [957, 1007], "kinetic_energy_percent": {"H": 51, "O": 31, "P": 18}}, {"branches": 4, "range_cm-1": [1018, 1093], "kinetic_energy_percent": {"O": 60, "P": 33}}, {"branches": 4, "range_cm-1": [1151, 1205], "kinetic_energy_percent": {"O": 52, "P": 38, "H": 10}}, {"branches": 4, "range_cm-1": [1264, 1299], "kinetic_energy_percent": {"H": 89}}, {"branches": 4, "range_cm-1": [1314, 1358], "kinetic_energy_percent": {"H": 90}}, {"branches": 4, "range_cm-1": [1646, 1675], "kinetic_energy_percent": {"H": 94}}, {"branches": 4, "range_cm-1": [1689, 1696], "kinetic_energy_percent": {"H": 94}}, {"branches": 4, "range_cm-1": [2628, 2643], "kinetic_energy_percent": {"H": 92}}, {"branches": 4, "range_cm-1": [2660, 2798], "kinetic_energy_percent": {"H": 93}}, {"branches": 4, "range_cm-1": [3404, 3433], "kinetic_energy_percent": {"H": 94}}, {"branches": 4, "range_cm-1": [3498, 3520], "kinetic_energy_percent": {"H": 96}}, {"branches": 4, "range_cm-1": [3534, 3562], "kinetic_energy_percent": {"H": 93}}, {"branches": 4, "range_cm-1": [3712, 3722], "kinetic_energy_percent": {"H": 94}}], "zero_point_energy_meV_per_atom": 178.9, "vibrational_free_energy_meV_per_atom": {"50 K": 179, "100 K": 177, "200 K": 170, "298 K": 158, "600 K": 97, "1000 K": -27}, "vibrational_entropy_J_per_K_mol_atoms": {"50 K": 1.2, "100 K": 4.0, "200 K": 9.5, "298 K": 14.0, "600 K": 24.7, "1000 K": 34.4}, "isochoric_heat_capacity_J_per_K_mol_atoms": {"50 K": 2.5, "100 K": 5.9, "200 K": 10.0, "298 K": 12.8, "600 K": 17.6, "1000 K": 20.4}, "isochoric_specific_heat_at_298_K_J_per_g_K": 1.15, "mean_on_site_force_constant_N_per_m": {"Na": 55, "H": 243, "P": 1055, "O": 453}, "rms_displacement_along_one_axis_at_298_K_Å": {"Na": 0.14, "H": 0.191, "P": 0.111, "O": 0.146}, "rms_displacement_along_one_axis_at_0_K_Å": {"Na": 0.07, "H": 0.14, "P": 0.048, "O": 0.072}, "rms_displacement_by_axis_at_298_K_Å": {"Na": {"a": 0.145, "b": 0.139, "c": 0.135}, "H": {"a": 0.198, "b": 0.189, "c": 0.186}, "P": {"a": 0.123, "b": 0.111, "c": 0.099}, "O": {"a": 0.156, "b": 0.145, "c": 0.135}}}, "structure": {"cell": {"a": 6.548, "b": 7.183, "c": 11.259}, "sites": [["Na", "4a", 0.2175, 0.1091, 0.4216], ["H", "4a", 0.0143, 0.4347, 0.3766], ["H", "4a", 0.0159, 0.0959, 0.6518], ["H", "4a", 0.0936, 0.4713, 0.5039], ["H", "4a", 0.1244, 0.6495, 0.2556], ["H", "4a", 0.1427, 0.4709, 0.1802], ["H", "4a", 0.2252, 0.2654, 0.9669], ["P", "4a", 0.0419, 0.7839, 0.6517], ["O", "4a", 0.0236, 0.3785, 0.4554], ["O", "4a", 0.0452, 0.5453, 0.2264], ["O", "4a", 0.0528, 0.7741, 0.7847], ["O", "4a", 0.0687, 0.9872, 0.6022], ["O", "4a", 0.1823, 0.2204, 0.8846], ["O", "4a", 0.1977, 0.6653, 0.5861]], "relaxed_in": "r²SCAN", "starting_structure": "a measured one from the Crystallography Open Database"}, "ground_state": {"method": "r²SCAN", "program": "dft", "energy_above_hull_meV_per_atom": 0, "magnetic_order": "none"}, "notes_on_the_results": {"notes": ["The zone's boundary is listed only where a wave doubles the cell. The softest mode there has 64% of its kinetic energy on O, 20% on P and 12% on Na."]}, "run_times": {"this_property": ["r²SCAN single point, 382 runs: from 8 s (56 atoms, 32 k-points) to 50 s (112 atoms, 16 k-points) on 16 vCPUs, summing to 2.4 h.", "r²SCAN DFPT permittivity and Born charges with their ground state (56 atoms, 18 k-points, further k-points of its own for the field's response): 24 s on 16 vCPUs (AMD EPYC).", "phonopy, phonon spectrum and thermal properties from given force constants (56 atoms): 32 s on 4 vCPUs (Intel Xeon).", "phonopy, phonon density of states from given force constants (56 atoms): 4 s on 4 vCPUs (Intel Xeon).", "phonopy, phonon dispersion from given force constants (56 atoms): 4 s on 4 vCPUs (Intel Xeon).", "Together these used 38 vCPU-hours."]}}